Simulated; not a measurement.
{"formula": "LiTeF5", "space_group": "Cc", "property": "Bader charges", "method": {"name": "r²SCAN, with Bader's analysis of the density", "program": "our DFT code", "known_error": "In our tests on over 100 crystals, our DFT code's and VASP's mean charges of an element differed by 0.01 e in the median, and by about 0.3 e at most, in perchlorates, where our DFT code's match a calculation with all the electrons."}, "notes": ["Sites are numbered by element in the order of the structure's list, and are given only where an element's atoms differ by 0.05 e or more.", "A Bader charge is not an oxidation state: in a salt it's usually smaller, and in an alloy it also counts how the atoms share the space.", "Our own script averages the atoms' charges, and gives any maximum of the density on a bond between two like atoms of a non-metal or metalloid to those atoms.", "The values leave out spin–orbit coupling.", "The remaining notes are on the crystal's structure and ground state.", "The gap of a halide in r²SCAN is typically 25 to 35% too narrow, by our tests."], "caution": "The crystal's structure or ground state is in some doubt; see the notes after the results.", "values": {"mean_charges_e": {"Li": 0.92, "Te": 2.79, "F": -0.74}, "charges_of_unlike_sites_e": {"F1": -0.75, "F2": -0.76, "F3": -0.76, "F4": -0.69, "F5": -0.75}, "mean_basin_volumes_Å3": {"Li": 3.1, "Te": 16.8, "F": 16.7}}, "structure": {"cell": {"a": 9.18, "b": 6.976, "c": 7.126, "beta": 113.81}, "sites": [["Li", "4a", 0, 0.1654, 0], ["Te", "4a", 0.2147, 0.2813, 0.7056], ["F", "4a", 0.0878, 0.3315, 0.8704], ["F", "4a", 0.1434, 0.0085, 0.6843], ["F", "4a", 0.3256, 0.4724, 0.3187], ["F", "4a", 0.3553, 0.1936, 0.9632], ["F", "4a", 0.4024, 0.2084, 0.6471]], "relaxed_in": "r²SCAN", "starting_structure": "a calculated one from the Alexandria database"}, "ground_state": {"method": "r²SCAN", "program": "our DFT code", "energy_above_hull_meV_per_atom": 7, "magnetic_order": "none"}, "notes_on_the_results": {"notes": ["The remaining notes are on the crystal's structure and ground state.", "The crystal lies 7 meV per atom above another structure of this formula, one built by analogy with a form of NaTeF₅, in space group Pnma."]}, "run_times": {"this_property": ["Our DFT code, r²SCAN single point with Bader charges (14 atoms, 196 k-points): 17 s on 4 vCPUs (AMD EPYC)."]}}